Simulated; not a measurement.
{"formula": "Mo2Ga3Al4", "space_group": "C2/m", "property": "relaxed structure and formation energy", "method": {"name": "r²SCAN", "program": "dft", "known_error": "On alloys and other crystals with few anions or none in our tests, it missed measured formation enthalpies by 0.05 eV per atom and volumes by 1.5% on average. Its competing phases and elements may have used any of our builds. Put on one zero, their energies agreed within 0.13 meV per atom in nine of ten, but about one magnetic run in fifty ended in another state."}, "notes": ["A learned potential took the relaxation's first steps, and DFT finished it. No distortion of lower symmetry was looked for, except any that an order of spins or orbitals brings, so the crystal may be unstable against one.", "The hull is built from a list of measured and predicted phases of these elements, in the same method. Most of those were relaxed by a learned potential and then loosely by DFT, which in a few left the potential's cell as it was.", "In our tests the cohesive energies of 22 transition metals missed by 0.4 eV per atom on average, and a compound carries its elements' errors in proportion.", "The states at the Fermi level are averaged over about 0.1 eV.", "A label such as Ga1 counts that element's sites, in the structure's order.", "The formation energy is relative to bcc Mo, α-Ga and fcc Al.", "Our list of phases has no other structure of this formula, so none was compared."], "structure": {"cell": {"a": 9.211, "b": 3.635, "c": 8.686, "beta": 111.33}, "sites": [["Mo", "4i", 0.3481, 0, 0.7916], ["Ga", "2a", 0, 0, 0], ["Ga", "4i", 0.3285, 0, 0.4519], ["Al", "4i", 0.0136, 0, 0.6715], ["Al", "4i", 0.3272, 0, 0.1115]], "relaxed_in": "r²SCAN", "before_relaxation": {"source": "a calculated one from the Alexandria database", "space_group": "C2/m", "cell": {"a": 9.281, "b": 3.654, "c": 8.784, "beta": 111.3}, "sites": [["Mo", "4i", 0.3469, 0, 0.7905], ["Ga", "2a", 0, 0, 0], ["Ga", "4i", 0.3291, 0, 0.4522], ["Al", "4i", 0.014, 0, 0.6731], ["Al", "4i", 0.3274, 0, 0.1111]]}}, "values": {"formation_energy_eV_per_atom": -0.204, "energy_above_hull_meV_per_atom": 72, "cohesive_energy_eV_per_atom": 4.0, "band_gap_eV": 0.0, "states_at_fermi_level_per_eV_per_atom": 0.3, "unenhanced_sommerfeld_coefficient_mJ_per_K2_per_mol_of_atoms": 0.71, "density_g_per_cm3": 6.24, "volume_Å3_per_atom": 15.05, "magnetic_order": "none", "dimensions_of_bonding": 3, "is_polar": false, "nearest_neighbours_Å": {"Mo–Ga": 2.59, "Al–Al": 2.64, "Ga–Ga": 2.64}, "neighbours": {"Mo": "5 Ga (2 at 2.59, 2 at 2.81 and 1 at 2.89 Å) and 7 Al at 2.76 to 2.87 Å [cuboctahedron]", "Ga1": "4 Mo at 2.59 Å and 8 Al (6 at 2.81 and 2 at 2.90 Å) [cuboctahedron]", "Ga2": "3 Ga (2 at 2.64 and 1 at 2.96 Å), 6 Al at 2.74 to 2.95 Å and 3 Mo (2 at 2.81 and 1 at 2.89 Å) [cuboctahedron]", "Al1": "3 Al (2 at 2.64 and 1 at 2.90 Å), 6 Ga at 2.74 to 2.94 Å and 3 Mo (2 at 2.81 and 1 at 2.87 Å) [cuboctahedron]", "Al2": "4 Al (2 at 2.64 and 2 at 2.66 Å), 4 Mo (2 at 2.76, 1 at 2.80 and 1 at 2.85 Å) and 4 Ga (3 at 2.81 and 1 at 2.95 Å) [cuboctahedron]"}, "shortest_distances_of_other_pairs_Å": {"Mo–Mo": 3.63}, "lowest_mixture_of_other_formulas": [{"formula": "Mo3Al8", "space_group": "C2/m", "share_of_atoms": 0.611, "formation_energy_eV_per_atom": -0.372, "structure_is_from": "the Materials Project"}, {"formula": "MoGa4", "space_group": "Im-3m", "share_of_atoms": 0.278, "formation_energy_eV_per_atom": -0.175, "structure_is_by_analogy": true}, {"formula": "Ga", "share_of_atoms": 0.111}], "energy_above_that_mixture_meV_per_atom": 72}, "notes_on_the_results": {"notes": ["No lower state came from starting with parallel or opposed spins."]}, "run_times": {"relaxation_and_ground_state": ["The learned potential PET-MAD, first guess at the structure, which DFT may not use (9 atoms): 15 s on 4 vCPUs (AMD EPYC).", "r²SCAN single point, 8 runs (9 atoms): from 8 s (240 k-points, light settings) to 28 s (240 k-points, spin-polarised, light settings) on 4 vCPUs (AMD EPYC), summing to 2.0 min.", "r²SCAN single point, 5 runs: from 7 s (18 atoms, 120 k-points, spin-polarised, light settings) to 13 s (18 atoms, 144 k-points, spin-polarised, light settings) on 16 vCPUs (AMD EPYC), summing to 49 s.", "r²SCAN relaxation, 2 runs (9 atoms): 9 s (288 k-points, 9 steps) and 14 s (675 k-points, 6 steps) on 16 vCPUs (AMD EPYC).", "r²SCAN single point with band energies (9 atoms, 384 k-points, bands at 432 k-points): 9 s on 16 vCPUs (AMD EPYC).", "Together these used 31 vCPU-minutes."]}}